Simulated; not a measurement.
{"formula": "CaRu2Ge2", "space_group": "I4/mmm", "property": "Raman spectrum", "method": {"name": "harmonic modes at Γ, from force constants by perturbation theory in r²SCAN", "program": "The DFT code, with our own scripts for the modes and their symmetries", "known_error": "In our tests on 8 metals, half of 23 measured Raman lines were met within 2.1%, but three were 13 to 15% off."}, "notes": ["Only a few kinds of bond are examined in naming a mode's motion, so it may also stretch others.", "The lines' areas aren't calculated.", "The k-points can move a metal's low modes far: in our tests a denser mesh raised one by half in one metal, and made a large imaginary one real in another."], "caution": "Some of these results are doubtful; see the notes after them.", "structure": {"cell": {"a": 4.259, "c": 9.948}, "sites": [["Ca", "2a", 0, 0, 0], ["Ru", "4d", 0, 0.5, 0.25], ["Ge", "4e", 0, 0, 0.3662]], "relaxed_in": "r²SCAN", "starting_structure": "a calculated one from the Materials Project"}, "values": {"lines_allowed_by_symmetry": 4, "strongest_line_cm-1": null, "strongest_line_percent_of_area": null, "strongest_line_efficiency_1e-9_per_cm_per_sr": null, "total_efficiency_1e-9_per_cm_per_sr": null, "lines": [{"frequency_cm-1": 130, "symmetry": "Eg", "kinetic_energy_and_motion": "Ru 52%, Ge 48%"}, {"frequency_cm-1": 180, "symmetry": "B1g", "kinetic_energy_and_motion": "Ru 100%"}, {"frequency_cm-1": 217, "symmetry": "A1g", "kinetic_energy_and_motion": "Ge 100%"}, {"frequency_cm-1": 285, "symmetry": "Eg", "kinetic_energy_and_motion": "Ge 52%, Ru 48%; stretches Ru–Ge"}], "optical_modes_by_where_symmetry_allows_them": {"Raman": "A1g + B1g + 2Eg", "infrared": "2A2u + 2Eu"}}, "ground_state": {"method": "r²SCAN", "program": "dft", "energy_above_hull_meV_per_atom": 0, "magnetic_order": "none"}, "notes_on_the_results": {"notes": ["In r²SCAN the crystal has no gap, so any laser would be in resonance.", "A separate calculation of its harmonic spectrum, by frozen waves, found no imaginary mode at its own wavevectors.", "The remaining notes are on the crystal's structure and ground state.", "Learned potentials relaxed some other structures of this formula and put them higher, and DFT didn't calculate them, so one may still be lower."]}, "run_times": {"this_property": ["r²SCAN DFPT Γ-point phonons with their ground state (5 atoms, 972 k-points): 2.0 min on 16 vCPUs (AMD EPYC)."]}}